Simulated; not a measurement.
{"material": "Mo3Si", "space_group": "Pm-3n (223)", "method": "Plane-wave PAW DFT in our DFT code, on a perfect, fully ordered crystal, which may really be disordered, or stable only at another pressure or temperature. The main method, r²SCAN, relaxed it at 0 K within its space group, and searched its primitive cell for a lower electronic or magnetic state. Its Fermi surface is in r²SCAN, PBEsol, LAK (the meta-GGA of Lebeda, Aschebrock and Kümmel), HSE06 and r²SCAN with spin–orbit coupling, all from that structure and any moments, with no further search. Spin–orbit coupling is left out unless it's named. The interpolated bands were cut into sheets at a row of energies, for a thermal mean at 295 K, and Chambers's formula was summed over the electrons' semiclassical orbits on them, without magnetic breakdown. Except in any section on phonons, the scattering isn't calculated. Every state is assumed to have either the same mean free path λ or the same relaxation time, whose size then cancels from the weak-field Hall coefficient. In r²SCAN, PBEsol, LAK, HSE06 and r²SCAN with spin–orbit coupling the sheets are the program's coarser ones, since the run with the usual ones failed. The Hall tensors for assumed scattering in r²SCAN, PBEsol, LAK, HSE06 and r²SCAN with spin–orbit coupling, at 295 K, and any bands' parts of them, come instead from further runs, in which our own code summed the weak-field limit of Chambers's formula over the sheets' triangles, with no orbits. Those sheets were cut at the usual accuracy, though in r²SCAN, PBEsol, LAK and HSE06 without the program's optional refinement.", "definitions": "The Hall tensor R is that of E = (R B) × J, and is negative for electrons. Its mean is a third of its trace. The Hall density is 1/|eR|, from that mean, and counts the carriers only for a single round pocket. ρλ is the resistivity times an equal path, and its mean is that of the mean conductivity. The Hall mobility is the size of the mean R over the mean resistivity, so in an anisotropic metal it mixes directions. It's left out where the anisotropy is extreme, or puts it above the mobility for every choice of axes. The ballistic conductance is per area of the named plane. x lies along a, y in the plane of a and b, and z at right angles to both.", "tests": "Our tests, as shares of a Hall tensor's largest component (or of 0.5e-10 m³/C, if that is more), for assumed scattering: in the main method, finer meshes and sheets moved about 4,000 metals' tensors at 0 K by a median 0.3%, about one in 100 by over 10%, and the worst by 56%. Our own sum over the triangles stands in for the orbits where the usual sheets failed, where ρλ differs over tenfold between directions, or where the tensors at 0 and 295 K lie very far apart. In PBEsol, VASP with BoltzTraP2 repeated 131 cells of up to 8 atoms within a median 2.5% for equal paths and 5% for equal times, though a tenth were over about 20% off, and the worst 73%. The finer settings moved the mean transverse magnetoresistance at 100 T nm by a median 0.3% of itself and up to 20%, where it's over 0.001%. HSE06's k-mesh is twice as coarse as the others', and neither it nor the phonons' meshes were tested.", "lab_check": "Our Hall coefficients missed their lab check, which was fixed beforehand for equal paths. In 15 nonmagnetic compounds at room temperature, two of them silicides and none an aluminide, the main method's differed from the measured ones by a median 59%, with one sign wrong, and 5 of 14 elements' signs were wrong too. For equal times the compounds' differed by 57%, with no sign wrong. With the phonons' own scattering they differed by 39%, with no sign wrong, in the 14 that gave a value. Most of the measurements are of films or were read off figures, and three doubtful ones were left out. Other studies of three of our worst misses, which we looked for only afterwards, differ from those used by up to tenfold and lie nearer to ours, so these figures may overstate our errors up to twofold.", "series": ["The Mo–Si system: Hall coefficients", "Crystals in Pm-3n with 6 Mo and 2 X in the primitive cell: Hall coefficients", "Crystals in Pm-3n with 2 Si and 6 X in the primitive cell: Hall coefficients"], "doubts": ["Some of these results are doubtful; see the notes after them."], "with_the_phonons'_scattering": {"method": "The linearised Boltzmann equation was solved at 295 K, at each functional's own 0 K lattice and without spin–orbit coupling, with harmonic phonons and their couplings from density-functional perturbation theory. It leaves out thermal expansion, anharmonicity, defects and all other scattering. The mean free path is ρλ over the resistivity, averaged over three axes.", "by_method": {"r²SCAN": {"Hall_coefficient_1e-10_m3_C": 0.583, "resistivity_uohm_cm": 13.0, "mean_free_path_nm": 7.37, "Hall_mobility_cm2_V_s": 4.5, "cell_lengths_A": [4.884, 4.884, 4.884]}}, "the_resistivity's_lab_check": "This method missed its lab check. At room temperature the main method differed from the measured phonon-limited resistivities of 10 compounds by a factor of 1.6 on average (7 too low). Studies of one compound can differ by 70%. It differed from 16 less certain values, most of which include defects' resistance, by a factor of 1.9 on average (15 too low)."}, "Hall_coefficient_at_295_K_for_assumed_scattering_1e-10_m3_C": {"r²SCAN": {"equal_mean_free_paths": -0.604, "equal_relaxation_times": 0.163}, "PBEsol": {"equal_mean_free_paths": -0.479, "equal_relaxation_times": 0.171}, "LAK": {"equal_mean_free_paths": -0.648, "equal_relaxation_times": 0.146}, "HSE06": {"equal_mean_free_paths": -0.548, "equal_relaxation_times": 0.441}, "r²SCAN with spin–orbit coupling": {"equal_mean_free_paths": -0.495, "equal_relaxation_times": 0.297}}, "its_mean_for_equal_paths": {"sign": "All 5 methods with a value have it negative, though they share that assumption.", "range_across_methods_1e-10_m3_C": 0.169, "as_percent_of_their_mean_size": 30.0, "equal_times_give_the_opposite_sign_in": ["r²SCAN", "PBEsol", "LAK", "HSE06", "r²SCAN with spin–orbit coupling"]}, "by_band_in_r²SCAN_for_equal_paths": {"about": "The bands near the Fermi level, upwards in energy, but for those with next to no part. Two that a screw axis sticks together on a face of the zone count as one.", "bands": [{"percent_of_the_conductivity": 18.8, "part_of_the_mean_Hall_coefficient_1e-10_m3_C": 1.07}, {"percent_of_the_conductivity": 25.6, "part_of_the_mean_Hall_coefficient_1e-10_m3_C": 0.068}, {"percent_of_the_conductivity": 26.9, "part_of_the_mean_Hall_coefficient_1e-10_m3_C": -0.184}, {"percent_of_the_conductivity": 24.6, "part_of_the_mean_Hall_coefficient_1e-10_m3_C": -0.904}, {"percent_of_the_conductivity": 3.9, "part_of_the_mean_Hall_coefficient_1e-10_m3_C": -0.568}, {"percent_of_the_conductivity": 0.2, "part_of_the_mean_Hall_coefficient_1e-10_m3_C": -0.087}]}, "magnetoresistance": {"about": "The rise of the resistivity in a field, in % and to no finer than 0.001, for equal paths. It depends only on the field times the path. A mean is over fields and currents along x, y and z. These values have no lab check.", "transverse_mean": {"r²SCAN": {"100 T nm": 1.8, "1000 T nm": 36.0}, "PBEsol": {"100 T nm": 1.6, "1000 T nm": 35.0}, "LAK": {"100 T nm": 1.9, "1000 T nm": 36.0}, "HSE06": {"100 T nm": 2.0, "1000 T nm": 36.0}, "r²SCAN with spin–orbit coupling": {"100 T nm": 1.6, "1000 T nm": 35.0}}, "longitudinal_mean": {"r²SCAN": {"100 T nm": 0.25, "1000 T nm": 2.9}, "PBEsol": {"100 T nm": 0.24, "1000 T nm": 3.0}, "LAK": {"100 T nm": 0.27, "1000 T nm": 2.8}, "HSE06": {"100 T nm": 0.26, "1000 T nm": 2.8}, "r²SCAN with spin–orbit coupling": {"100 T nm": 0.18, "1000 T nm": 2.5}}}, "Fermi_surface": {"r²SCAN": {"rho_lambda_1e-16_ohm_m2": 9.61, "mean_speed_1e5_m_s": 6.69, "ballistic_conductance_1e15_S_m2": {"(001)": 0.804, "(110)": 0.766, "(111)": 0.765}}, "PBEsol": {"rho_lambda_1e-16_ohm_m2": 9.69, "mean_speed_1e5_m_s": 6.39, "ballistic_conductance_1e15_S_m2": {"(001)": 0.794, "(110)": 0.76, "(111)": 0.761}}, "LAK": {"rho_lambda_1e-16_ohm_m2": 9.52, "mean_speed_1e5_m_s": 6.78, "ballistic_conductance_1e15_S_m2": {"(001)": 0.818, "(110)": 0.773, "(111)": 0.772}}, "HSE06": {"rho_lambda_1e-16_ohm_m2": 9.62, "mean_speed_1e5_m_s": 7.61, "ballistic_conductance_1e15_S_m2": {"(001)": 0.809, "(110)": 0.764, "(111)": 0.765}}, "r²SCAN with spin–orbit coupling": {"rho_lambda_1e-16_ohm_m2": 9.72, "mean_speed_1e5_m_s": 6.62, "ballistic_conductance_1e15_S_m2": {"(001)": 0.799, "(110)": 0.757, "(111)": 0.756}}}, "at_0_K": {"Hall_coefficient_1e-10_m3_C": {"r²SCAN": {"equal_mean_free_paths": -0.716, "equal_relaxation_times": 0.153}}, "largest_change_of_a_component_with_finer_meshes_and_sheets_in_r²SCAN": {"equal_mean_free_paths": {"1e-10_m3_C": 0.003, "percent_of_the_largest_component": 0.4}, "equal_relaxation_times": {"1e-10_m3_C": 0.0, "percent_of_the_largest_component": 0.1}}}, "copper_calculated_likewise": {"Hall_coefficient_at_295_K_1e-10_m3_C": {"with_the_phonons'_scattering": {"r²SCAN": -0.399, "PBEsol": -0.389, "RPBE": -0.477}, "equal_mean_free_paths": {"r²SCAN": -0.357, "PBEsol": -0.358, "LAK": -0.35, "HSE06": -0.375}, "equal_relaxation_times": {"r²SCAN": -0.452, "PBEsol": -0.453, "LAK": -0.444, "HSE06": -0.472}}, "transverse_magnetoresistance_at_100_T_nm_percent": {"r²SCAN": 0.027, "PBEsol": 0.027, "LAK": 0.027, "HSE06": 0.028}}, "structure_in_r²SCAN": {"conventional_cell": {"lengths_A": [4.8839, 4.8839, 4.8839], "angles_deg": [90.0, 90.0, 90.0]}, "primitive_vectors_A": [[4.8839, 0.0, 0.0], [0.0, 4.8839, 0.0], [0.0, 0.0, 4.8839]], "fractional_sites": [["Si", 0.5, 0.5, 0.5], ["Si", 0.0, 0.0, 0.0], ["Mo", 0.0, 0.5, 0.25], ["Mo", 0.0, 0.5, 0.75], ["Mo", 0.5, 0.75, 0.0], ["Mo", 0.5, 0.25, 0.0], ["Mo", 0.75, 0.0, 0.5], ["Mo", 0.25, 0.0, 0.5]]}, "notes_on_the_results": {"doubts": ["In HSE06 the program warned of a possible lower state, with a gap or unpaired spins, though true metals can get that warning too. None was searched for.", "The mean Hall coefficient's sign depends on the scattering: r²SCAN's for equal paths is the opposite of that for equal times and the phonons' own scattering in r²SCAN, and so may be wrong.", "In r²SCAN its bands' parts of the mean Hall coefficient for equal paths nearly cancel, so unequal scattering could change even its sign."]}, "run_times": ["r²SCAN relaxation of the crystal, with a search for lower electronic states, in our DFT code (8 atoms): 31 s on 16 vCPUs (AMD EPYC).", "r²SCAN Fermi sheets at 295 K, with their orbits in a magnetic field, in our DFT code, in which at least one calculation stopped for want of memory: 52 s on 16 vCPUs (AMD EPYC).", "r²SCAN Fermi sheets at 295 K, with their orbits in a magnetic field, in our DFT code (8 atoms): 33 s on 16 vCPUs (AMD EPYC).", "r²SCAN Fermi sheets at 0 K, with their orbits in a magnetic field, in our DFT code, 2 runs (8 atoms): 16 to 29 s each on 16 vCPUs (AMD EPYC).", "PBEsol Fermi sheets at 295 K, with their orbits in a magnetic field, in our DFT code, in which at least one calculation stopped for want of memory: 82 s on 16 vCPUs (Intel Xeon).", "PBEsol Fermi sheets at 295 K, with their orbits in a magnetic field, in our DFT code (8 atoms): 34 s on 16 vCPUs (AMD EPYC).", "LAK Fermi sheets at 295 K, with their orbits in a magnetic field, in our DFT code, in which at least one calculation stopped for want of memory: 58 s on 16 vCPUs (AMD EPYC).", "LAK Fermi sheets at 295 K, with their orbits in a magnetic field, in our DFT code (8 atoms): 27 s on 16 vCPUs (AMD EPYC).", "HSE06 Fermi sheets at 295 K, with their orbits in a magnetic field, in our DFT code, in which at least one calculation stopped for want of memory: 59 s on 16 vCPUs (Intel Xeon).", "HSE06 Fermi sheets at 295 K, with their orbits in a magnetic field, in our DFT code (8 atoms): 31 s on 16 vCPUs (AMD EPYC).", "r²SCAN with spin–orbit coupling Fermi sheets at 295 K, with their orbits in a magnetic field, in our DFT code, in which at least one calculation stopped for want of memory: 103 s on 16 vCPUs (AMD EPYC).", "r²SCAN with spin–orbit coupling Fermi sheets at 295 K, with their orbits in a magnetic field, in our DFT code (8 atoms): 32 s on 16 vCPUs (AMD EPYC).", "r²SCAN phonons and their Hall coefficient, in our DFT code (8 atoms): 816 s on 32 vCPUs (Intel Xeon).", "r²SCAN Fermi sheets at 295 K, for the sum over their triangles, in our DFT code (8 atoms): 28 s on 16 vCPUs (Intel Xeon).", "PBEsol Fermi sheets at 295 K, for the sum over their triangles, in our DFT code (8 atoms): 49 s on 16 vCPUs (Intel Xeon).", "LAK Fermi sheets at 295 K, for the sum over their triangles, in our DFT code (8 atoms): 27 s on 16 vCPUs (Intel Xeon).", "HSE06 Fermi sheets at 295 K, for the sum over their triangles, in our DFT code (8 atoms): 27 s on 16 vCPUs (AMD EPYC).", "r²SCAN with spin–orbit coupling Fermi sheets at 295 K, for the sum over their triangles, in our DFT code (8 atoms): 657 s on 16 vCPUs (Intel Xeon)."]}